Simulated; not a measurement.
{"formula": "Bi3SbO7", "space_group": "C222_1", "property": "elastic stiffness", "method": {"name": "r²SCAN, from the stresses under small strains with the atoms relaxed, at 0 K", "program": "dft", "known_error": "In our tests of r²SCAN on semiconductors and insulators without moments, the bulk modulus was typically 6% from the measured one (167 crystals), and the shear modulus 4%, mostly too high (57)."}, "notes": ["The values leave out spin–orbit coupling.", "The remaining notes are on the crystal's structure and ground state.", "With spin–orbit coupling a gap in r²SCAN is usually too narrow, so it needn't be nearer the real one than the gap without."], "caution": "Some of these results are doubtful; see the notes after them.", "values": {"bulk_modulus_GPa": null, "shear_modulus_GPa": null, "young_modulus_GPa": null, "poisson_ratio": null, "elastically_stable": null, "elastic_constants_GPa": null, "density_g_per_cm3": 8.78}, "structure": {"cell": {"a": 7.796, "b": 10.951, "c": 7.624}, "sites": [["Bi", "4a", 0.0374, 0, 0], ["Bi", "8c", 0.2387, 0.2566, 0.755], ["Sb", "4a", 0.5005, 0, 0], ["O", "4b", 0, 0.1321, 0.25], ["O", "4b", 0, 0.5565, 0.25], ["O", "4b", 0, 0.8639, 0.25], ["O", "8c", 0.1698, 0.371, 0.0418], ["O", "8c", 0.199, 0.3847, 0.4636]], "relaxed_in": "r²SCAN", "starting_structure": "a calculated one from the Alexandria database"}, "ground_state": {"method": "r²SCAN", "program": "dft", "energy_above_hull_meV_per_atom": 34, "magnetic_order": "none"}, "notes_on_the_results": {"notes": ["A strain of about 1% moves atoms by up to 0.34 Å, and that cell ends about 6 meV per atom below the relaxed crystal. So the crystal is unstable, or only a small barrier keeps it from a lower structure, and there are no reliable elastic constants. Atoms of the site O1, counting that element's sites in the structure's order, move furthest, one of them roughly along c, under the strain ε₃ = +1%, ε₆ = −1.5% (x along a and y in the plane of a and b).", "A linear fit to the stresses all the same gives, in GPa, C₁₁ = 173, C₁₂ = 88.0, C₁₃ = 88.3, C₂₂ = 173, C₂₃ = 94.0, C₃₃ = 220, C₄₄ = 81.1, C₅₅ = 43.1, C₆₆ = 41.6 (atoms relaxed under strains of about 1%, x along a and y in the plane of a and b). Hill's mean of those gives a bulk modulus of 122 GPa and a shear modulus of 51.1 GPa. These numbers may be far off, and don't count as results.", "That fit includes the lower structure's stress, so its numbers aren't this crystal's.", "The remaining notes are on the crystal's structure and ground state.", "The crystal lies 34 meV per atom above another structure of this formula, a measured one (COD 9009778) in space group P-1.", "Without spin–orbit coupling, a wide gap in r²SCAN of an oxide of Bi is typically within about 10% of the measured edge of absorption."]}, "run_times": {"this_property": ["r²SCAN relaxation in a fixed cell for the elastic constants, 6 runs (22 atoms, 60 k-points): from 30 s (8 steps) to 1.8 min (10 steps) on 16 vCPUs, summing to 7.4 min."]}}